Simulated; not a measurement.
{"series": "Crystals of Ga3 with 6 ligands bound by 1 H, 3 ligands bound by 1 N to 2 metal atoms", "what_changes": "the ligands, or the crystal's form", "about": "These values are gathered from the members' own records, and the series may have further members that aren't given here. A pair of members is compared in the methods that have both. The methods disagree on it if two put it in opposite orders, each by more than any stated margin, and it's otherwise too close to tell if one is within that margin. Signs are counted likewise. A percentage is null where the mean size is within the margin. Agreement between methods doesn't show that they're right.", "quantities": [{"quantity": "the static energy of sublimation, in kJ/mol", "methods_and_checks": ["Plane-wave PAW DFT in VASP 6.6.1, at 520 eV, without spin–orbit coupling. rev-vdW-DF2 relaxed the crystal, with its cell and in its starting symmetry unless a mode at Γ proved clearly unstable, and the free molecule. r²SCAN-D4, r²SCAN+rVV10 and, in all but the dearest crystals, PBE0-D4 are single points on those structures. The compound is taken to stay this crystal and to evaporate whole: melting, other crystal forms, the loss of a ligand and decomposition weren't calculated, so a value doesn't show that it can be sublimed. In a check against measurements, rev-vdW-DF2 met our marks for enthalpies and temperatures, but missed our mark for changes between like compounds. They're mostly halides, carbonyls, cyclopentadienyls and β-diketonates, with no amide or alkoxide. Some vibrations, single points and gases' shapes were redone after its first scores. On 69 measured crystals the enthalpy's mean error was 13% in rev-vdW-DF2, 13% in r²SCAN-D4, 19% in r²SCAN+rVV10 and 11% in PBE0-D4, with biases of +8%, +3%, +17% and +3%. Part of that is the measurements', as two of one compound differ by 13% on average, in the 39 that have several. In rev-vdW-DF2 the change between 92 like pairs was off by 14 kJ/mol (81% of its mean size), with the right sign in 40 of the 53 changes of 10 kJ/mol or more. On 29, the kelvins at which a measured pressure is reached were off by 8%, 12%, 8% and 12%, in that order of methods, and the pressures by a mean 1.0, 1.6, 1.0 and 1.7 powers of ten. For the 16 metal-organics, hypothetical packings included, log10 of the calculated pressure over the measured one averaged +1.2, +1.9, +0.1 and +2.4, and 9 M(acac)3's entropies of sublimation were 12 to 20% too high, which r²SCAN+rVV10's high enthalpies offset. Hypothetical packings were off by 24% in 25 enthalpies and 15% in 6 temperatures, in rev-vdW-DF2. The worst temperature, ZrBr4's, was off by -44%."], "members": [{"member": "Ga3(CH4N)3H6 (CH4N is C[NH-]) in Pna2_1, COD 7000101", "rev-vdW-DF2": 99.2, "r²SCAN-D4": 101.0, "r²SCAN+rVV10": 102.3, "PBE0-D4": 114.0}, {"member": "Ga3(NMe2)3H6 (NMe2 is C[N-]C) in P2_1/c, COD 7010707", "rev-vdW-DF2": 90.0, "r²SCAN-D4": 89.1, "r²SCAN+rVV10": 93.1, "PBE0-D4": 97.1}], "agreement": {"margin": 2.0, "all methods": {"on_each_member's_sign": {"agree": 2, "disagree": 0}, "on_each_pair's_order": {"agree": 1, "disagree": 0}}, "r²SCAN-D4 against rev-vdW-DF2": {"on_each_member's_sign": {"agree": 2, "disagree": 0}, "on_each_pair's_order": {"agree": 1, "disagree": 0}, "mean_difference": 0.45, "mean_absolute_difference_as_percent_of_the_mean_size": 1.4, "mean_absolute_difference_in_changes_between_members_as_percent_of_their_mean_size": 29.3}, "r²SCAN+rVV10 against rev-vdW-DF2": {"on_each_member's_sign": {"agree": 2, "disagree": 0}, "on_each_pair's_order": {"agree": 1, "disagree": 0}, "mean_difference": 3.1, "mean_absolute_difference_as_percent_of_the_mean_size": 3.3, "mean_absolute_difference_in_changes_between_members_as_percent_of_their_mean_size": 0.0}, "PBE0-D4 against rev-vdW-DF2": {"on_each_member's_sign": {"agree": 2, "disagree": 0}, "on_each_pair's_order": {"agree": 1, "disagree": 0}, "mean_difference": 10.9, "mean_absolute_difference_as_percent_of_the_mean_size": 11.6, "mean_absolute_difference_in_changes_between_members_as_percent_of_their_mean_size": 83.7}}}]}